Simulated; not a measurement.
{"formula": "Sr3WO6", "space_group": "C2/m", "property": "spin–orbit splittings at the band edges", "method": {"name": "r²SCAN with spin–orbit coupling", "program": "dft", "known_error": "In our tests on 11 semiconductors with no atom heavier than tellurium, r²SCAN's split-off energies were typically 5% under the measured ones (in Carrier and Wei, arXiv:cond-mat/0403409), while its gaps are usually too narrow, and its spin splittings have had only one test against measurement (Sakano et al., arXiv:1205.3005)."}, "notes": ["The bands, and so the gap, were made self-consistent with spin–orbit coupling, with no atom moved.", "The crystal has an inversion, which with time reversal keeps every level twofold, so no band's spins are split.", "Coordinates of k are in the reciprocal axes of the conventional cell.", "The remaining notes are on the crystal's structure and ground state.", "In a wide-gap oxide of Ti, V, Nb, Ta, Mo or W, the gap in r²SCAN is typically 0 to 15% below the measured edge of absorption, by our tests."], "structure": {"cell": {"a": 10.099, "b": 5.902, "c": 5.984, "beta": 123.55}, "sites": [["Sr", "2a", 0, 0, 0], ["Sr", "4i", 0.2445, 0, 0.7233], ["W", "2d", 0, 0.5, 0.5], ["O", "4i", 0.2878, 0, 0.1789], ["O", "8j", 0.0637, 0.2712, 0.3479]], "relaxed_in": "r²SCAN", "starting_structure": "a calculated one from the Alexandria database"}, "values": {"r²SCAN_gap_without_the_coupling_eV": 3.39, "r²SCAN_gap_with_the_coupling_eV": 3.36, "valence_top_at": "zone-boundary point k = (0, 0, 0.5)", "conduction_bottom_at": "zone-boundary point k = (1, 0, 0)", "valence_spin_splitting_meV": 0, "valence_spin_splitting_coefficient_α_eV_Å": 0, "conduction_spin_splitting_meV": 0, "conduction_spin_splitting_coefficient_α_eV_Å": 0}, "ground_state": {"method": "r²SCAN", "program": "dft", "energy_above_hull_meV_per_atom": 25, "magnetic_order": "none"}, "notes_on_the_results": {"notes": ["Without the coupling, neither edge is a threefold level that lies clear of the other bands, so no split-off energy is given.", "The remaining notes are on the crystal's structure and ground state.", "The crystal lies 25 meV per atom above another structure of this formula, one from the Materials Project in space group P1."]}, "run_times": {"this_property": ["r²SCAN+SOC single point with band energies (10 atoms, 4×4×4 k-mesh, with a search for the band edges over many further k-points): 7 s on 16 vCPUs (AMD EPYC)."]}}